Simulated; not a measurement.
{"formula": "Fe3RhIr2", "space_group": "Cmmm", "property": "plasma frequency and Fermi velocity", "method": {"name": "r²SCAN", "program": "The DFT code and BoltzTraP2 26.3.1", "known_error": "In our tests on 28 metals, its plasma frequencies missed the measured ones by 13% in the median and were mostly too high, most of all in the magnets Fe and FeSn, at 1.7 and 2.6 times the measured."}, "notes": ["BoltzTraP2 interpolated the bands from 221 irreducible k-points. The sums over the Fermi surface are at 300 K, without spin–orbit coupling. The plasma frequency is Drude's, unscreened. All electrons are taken to have one mean free path λ, which isn't calculated. Correlations that make electrons heavier are left out.", "These are the figures of the magnetic order that is given, and can change much with that order.", "The remaining notes are on the crystal's structure and ground state.", "r²SCAN puts the magnetic metals Cr, Fe and Co too low in energy beside many of their compounds, so one that has been made can seem unstable, most of all where that element is among its competing phases.", "r²SCAN can give a metal moments that are too large, or that the real one lacks, and can choose the wrong order."], "caution": "The crystal's structure or ground state is in some doubt; see the notes after the results.", "values": {"plasma_frequency_eV": 1.95, "rms_fermi_velocity_1e5_m_per_s": 2.77, "resistivity_times_mean_free_path_1e-16_ohm_m2": 42.9, "lowest_plasma_frequency_eV": 1.74, "highest_plasma_frequency_eV": 2.29, "resistivity_times_mean_free_path_along_best_axis_1e-16_ohm_m2": 27.6, "resistivity_times_mean_free_path_along_worst_axis_1e-16_ohm_m2": 61.6}, "structure": {"cell": {"a": 4.219, "b": 12.652, "c": 2.994}, "sites": [["Fe", "2a", 0, 0, 0], ["Fe", "4i", 0, 0.3335, 0], ["Rh", "2c", 0.5, 0, 0.5], ["Ir", "4j", 0, 0.1662, 0.5]], "relaxed_in": "r²SCAN", "starting_structure": "a calculated one from the Alexandria database"}, "ground_state": {"method": "r²SCAN", "program": "dft", "energy_above_hull_meV_per_atom": 4, "magnetic_order": "antiferromagnetic"}, "notes_on_the_results": {"notes": ["The plasma frequency is 2.29 eV along c, 1.77 along b and 1.74 along a, with a root mean square of 1.95. On their own k-mesh, these sums have 0.25 states per eV and atom at the Fermi level.", "The resistivity times λ is 27.6 × 10⁻¹⁶ Ω m² along c, 57.1 along b and 61.6 along a, with a harmonic mean of 42.9.", "The remaining notes are on the crystal's structure and ground state.", "The crystal's relaxation moved far from the starting structure."]}, "run_times": {"this_property": ["r²SCAN single point with band energies, 3 runs (12 atoms, 540 k-points, spin-polarised): from 25 s (bands at 93 k-points) to 2.8 min (bands at 320 k-points) on 16 vCPUs (Intel Xeon), summing to 4.2 min.", "BoltzTraP2, band interpolation and Boltzmann transport, 2 runs (12 atoms, 16 bands): 8 s (93 irreducible k-points) and 8 s (221 irreducible k-points) on 4 vCPUs (AMD EPYC).", "Together these used 69 vCPU-minutes."]}}